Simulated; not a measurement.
{"formula": "RbNiF3", "space_group": "Pm-3m", "property": "surface energy and band edges", "of": {"face": "(1 0 0)", "terminations": ["RbF, with NiF2 at 2.04 Å beneath it as cut", "NiF2, with RbF at 2.04 Å beneath it as cut"]}, "method": {"name": "r²SCAN+U (U = 2.4 eV on Ni) on a slab, with HSE06 for the band edges that are marked so", "program": "dft", "known_error": "Magnets with a gap are untested, and on ten faces of other crystals ionisation energies were on average 0.8 eV too low in r²SCAN and 0.4 eV off in HSE06, and up to 1.7 and 1.1 too low. No slab in those tests had a U."}, "notes": ["The slab was started in the crystal's magnetic order, and no other was tried at the face.", "The band edges are the crystal's own, and leave out the face's states in the gap, which either side may hold.", "The moments are sizes, for each element's outermost atoms, however deep those lie. Each is within a sphere whose radius is about 0.4 of its atom's shortest bond, so a change in that bond at the face changes the value by that alone.", "The cut breaks 24.0 Rb–F (2.88 Å) and 6.0 Ni–F (2.04 Å) bonds per nm², for the two new faces together.", "The slab's two sides differ, so its energy and stress are their means, and any pair of numbers is in the order of the terminations.", "With a U, the d or f electrons at a face may have several states, and no other was sought.", "The slab is bare and stoichiometric. A learned potential (PET-OMat) chose its cut and starting positions, from which r²SCAN+U relaxed it, with its middle held. A reconstruction may have been missed.", "The remaining notes are on the crystal's structure and ground state.", "In our tests on five chlorides and bromides, the gap in r²SCAN with a U was up to 1.5 eV too narrow. We have tested no fluoride, whose gap may be several eV too narrow.", "r²SCAN+U can choose the wrong magnetic order, or give one to a crystal that really has none."], "caution": "Some of these results are doubtful; see the notes after them.", "values": {"mean_surface_energy_J_per_m2": 0.56, "ionisation_energy_eV": [5.66, 7.79], "electron_affinity_eV": [0.65, 2.78], "ionisation_energy_hse06_eV": [6.29, 8.36], "electron_affinity_hse06_eV": [0.15, 2.21], "filled_surface_states_above_valence_top_eV": 0.16, "empty_surface_states_below_conduction_bottom_eV": 0.51, "mean_tensile_surface_stress_averaged_over_directions_N_per_m": 1.2, "outer_atoms_move_out_from_slab_middle_A": [{"Rb": -0.05, "F": -0.06}, {"Ni": -0.08, "F": 0.02}], "moment_within_spheres_of_topmost_atoms_μB": [{"Ni": 1.73}, {"Ni": 1.73}], "their_moment_within_spheres_in_the_crystal_μB": [{"Ni": 1.75}, {"Ni": 1.75}]}, "structure": {"cell": {"a": 4.078}, "sites": [["Rb", "1a", 0, 0, 0], ["Ni", "1b", 0.5, 0.5, 0.5], ["F", "3c", 0, 0.5, 0.5]], "relaxed_in": "r²SCAN+U (U = 2.4 eV on Ni)", "starting_structure": "a calculated one from the Materials Cloud three-dimensional crystals database, as copied in the data set Massive Atomic Diversity", "slab": {"atoms": 50, "thickness_A": 20.4, "surface_cell": {"a": 5.77, "b": 5.77, "gamma": 90.0}}}, "ground_state": {"method": "r²SCAN+U", "program": "dft", "energy_above_hull_meV_per_atom": 0, "magnetic_order": "antiferromagnetic"}, "notes_on_the_results": {"notes": ["The lowest of the face's empty states lies only 1.16 eV under the lower of the two vacuum levels. If it's on that side, it may reach well outside the face.", "The crystal itself has a stress across the face that comes to 0.5 N/m, so the surface stress may be off by about as much."]}, "run_times": {"this_property": ["The learned potential PET-OMat, first guess at the structure, which DFT may not use (10 atoms): 8 s on 4 vCPUs (AMD EPYC).", "The learned potential PET-OMat, screening and relaxations of candidate slabs, 3 runs (at most 96 atoms): from 60 s (1 face) to 2.2 min (7 faces) on 16 vCPUs, summing to 4.5 min.", "r²SCAN+U single point, 12 runs (spin-polarised, cell with vacuum): from 23 s (50 atoms, 16 k-points) to 3.1 min (90 atoms, 9 k-points) on 16 vCPUs (AMD EPYC), summing to 13 min.", "r²SCAN+U single point, 5 runs (spin-polarised): from 10 s (10 atoms, 96 k-points) to 40 s (30 atoms, 16 k-points, cell with vacuum) on 4 vCPUs (AMD EPYC), summing to 2.0 min.", "r²SCAN+U relaxation in a fixed cell, 8 runs (spin-polarised, cell with vacuum): from 13 s (30 atoms, 9 k-points, 4 steps) to 1.8 min (90 atoms, 4 k-points, 5 steps) on 16 vCPUs (AMD EPYC), summing to 7.2 min.", "r²SCAN+U single point with band energies, 4 runs (spin-polarised, cell with vacuum): from 50 s (50 atoms, 16 k-points, bands at 17 k-points) to 5.3 min (90 atoms, 9 k-points, bands at 15 k-points) on 16 vCPUs (AMD EPYC), summing to 12 min.", "r²SCAN+U single point with band energies (10 atoms, 4×4×4 k-mesh, bands at 1 k-point, spin-polarised): 7 s on 4 vCPUs (AMD EPYC).", "HSE06 single point with band energies (10 atoms, 4×4×4 k-mesh, bands at 1 k-point, spin-polarised): 19 s on 16 vCPUs (AMD EPYC).", "HSE06 single point, 4 runs (spin-polarised, cell with vacuum): from 1.8 min (30 atoms, 9 k-points) to 4.6 min (60 atoms, 4 k-points) on 16 vCPUs (AMD EPYC), summing to 14 min.", "Together these used 14 vCPU-hours.", "These runs were for 4 cuts of its faces together."]}}